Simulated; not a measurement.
{"formula": "V2(PO4)3", "space_group": "P-1", "property": "effective masses", "method": {"name": "r²SCAN+U without spin–orbit coupling or phonons, as the bare bands' conductivity masses, averaged over each edge's carriers at 300 K", "program": "The DFT code and BoltzTraP2 26.3.1"}, "notes": ["A carrier's mass is the harmonic mean over directions.", "The distance to the next band is the least at one k-point, among the states within 0.1 eV of the edge.", "A density-of-states mass is that of one band with both spins which would hold as many carriers.", "The moments are held in their order, which a real crystal may have lost at 300 K. Another order, even of nearly the same energy, can halve or double a heavy mass.", "Values are capped at 50 mₑ. A heavier mass is only rough, and the interpolation's noise can make it far too light.", "These masses can depend strongly on the U, and with the same U two codes differed by a quarter in one of our tests. Real carriers in such a crystal may hop as small polarons, which are left out.", "Coordinates of k are in the reciprocal axes of the conventional cell.", "The remaining notes are on the crystal's structure and ground state.", "r²SCAN+U can choose the wrong magnetic order, or give one to a crystal that really has none.", "A U can give moments to a compound with one d electron that really has none, as it does the metal SrVO₃, and VO₂, whose ions really pair.", "With a U, an order of the d orbitals can distort a crystal far more than it really does."], "caution": "Some of these results are doubtful; see the notes after them.", "values": {"electron_mass_mₑ": 8.9, "electron_masses_by_direction_mₑ": {"at 10° from [1−10]": 5.8, "at 6° from [111]": 9.6, "at 20° from [10−1]": 17}, "electron_density_of_states_mass_mₑ": 8.3, "effective_density_of_conduction_states_at_300_K_per_cm3": 6e+20, "conduction_bottom_at": "near k = (0.22, 0.3, −0.04)", "distance_to_the_next_conduction_band_of_its_spin_eV": 0.0, "distance_to_the_conduction_bottom_of_the_other_spin_eV": 0.09, "hole_mass_mₑ": 28, "hole_masses_by_direction_mₑ": {"at 15° from [1−10]": 16, "at 14° from [01−1]": 33, "at 2° from [111]": "over 50"}, "hole_density_of_states_mass_mₑ": 10, "effective_density_of_valence_states_at_300_K_per_cm3": 8e+20, "valence_top_at": "zone-boundary point k = (0.5, 0.5, 0)", "distance_to_the_next_valence_band_of_its_spin_eV": 0.12, "distance_to_the_valence_top_of_the_other_spin_eV": 1.02}, "structure": {"cell": {"a": 8.287, "b": 8.318, "c": 8.599, "alpha": 61.4, "beta": 61.51, "gamma": 60.28}, "sites": [["V", "2i", 0.1398, 0.1332, 0.0838], ["V", "2i", 0.3541, 0.3627, 0.4271], ["P", "2i", 0.0234, 0.4673, 0.2538], ["P", "2i", 0.2489, 0.9701, 0.751], ["P", "2i", 0.4684, 0.7507, 0.2512], ["O", "2i", 0.0087, 0.3636, 0.9224], ["O", "2i", 0.0917, 0.9044, 0.7712], ["O", "2i", 0.0993, 0.2742, 0.2169], ["O", "2i", 0.162, 0.5298, 0.5808], ["O", "2i", 0.1869, 0.4676, 0.2921], ["O", "2i", 0.1931, 0.9919, 0.9403], ["O", "2i", 0.2318, 0.1651, 0.5984], ["O", "2i", 0.2684, 0.9108, 0.235], ["O", "2i", 0.3735, 0.1846, 0.925], ["O", "2i", 0.4476, 0.8127, 0.7163], ["O", "2i", 0.4763, 0.5586, 0.2648], ["O", "2i", 0.488, 0.7434, 0.423]], "relaxed_in": "r²SCAN+U (U = 1 eV on V)", "starting_structure": "a calculated one from the Materials Project"}, "ground_state": {"method": "r²SCAN+U", "program": "dft", "energy_above_hull_meV_per_atom": 25, "magnetic_order": "ferromagnetic", "kind_of_order_is_decided_in_this_method": false}, "notes_on_the_results": {"notes": ["Holes, whose edge lies at the zone-boundary point k = (0.5, 0.5, 0): 16.3 mₑ at 15° from [1−10], 32.6 at 14° from [01−1] and 67 at 2° from [111], with a harmonic mean of 28.0. Their density-of-states mass, that of one band with both spins which would hold as many carriers as all their valleys do, is 10.1 mₑ. At the edge's own wavevector, the next band of its spin lies 0.23 eV lower. Among the states within 0.1 eV of the edge, that vertical distance falls to about 0.12 eV. The other spin's edge lies about 1.02 eV lower.", "HSE06 puts the conduction bottom at zone-boundary point k = (0, 0, 0.5), so the electrons' masses may differ from these.", "The gap of these bands, 0.75 eV, is well under HSE06's, 2.06, but HSE06 can overstate the gaps of such compounds, so either may be the nearer.", "The remaining notes are on the crystal's structure and ground state.", "The crystal's relaxation began in space group R-3c with 34 atoms in the primitive cell, and didn't keep that symmetry."], "on_the_method": {"known_error": "We have no test on magnets or on bands as narrow as its electrons' and holes', whose masses depend strongly on the functional and the U, and whose real carriers often hop as small polarons."}}, "run_times": {"this_property": ["r²SCAN+U single point with band energies, 6 runs (34 atoms, 5×5×5 k-mesh, spin-polarised): from 30 s (bands at 2 k-points) to 6.0 min (bands at 320 k-points) on 16 vCPUs, summing to 12 min.", "BoltzTraP2, band interpolation and Boltzmann transport (34 atoms, 14 bands, 410 irreducible k-points): 6 s on 4 vCPUs (Intel Xeon).", "Together these used 3.2 vCPU-hours."]}}